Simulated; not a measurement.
{"formula": "SnSeS", "space_group": "P3m1", "property": "point defect", "of": {"defect": "F on S's site"}, "method": {"name": "HSE06 supercell at one k-point, with the atoms held where r²SCAN+rVV10 left them after a search in PBEsol, and corrected for its size", "program": "VASP 6.6.1, with our DFT code for the band gap and the permittivities, and pydefect 0.10.1 for the correction"}, "notes": ["Charges from +1 to −1 were calculated, in a supercell of 54 atoms whose images lie 11.2 Å apart. There, at one mean-value k-point, away from Γ, VASP relaxed twelve defect structures with PBEsol, and then, with r²SCAN+rVV10, the best at each charge that the defect held. A relaxation stops, often at its first step in the second functional, once it is predicted to gain under 4 meV more in the first or 8 meV in the second, and that gain is counted. One that runs out of steps may have up to 50 meV left. The size correction (after Kumagai and Oba) uses a static permittivity of 6.7 to 19.0 by axis.", "Only the nearest neighbours are listed, so longer bonds may be left out.", "The remaining notes are on the crystal's structure and ground state.", "The gap in r²SCAN+rVV10 is typically 20 to 30% too narrow, by our tests.", "With spin–orbit coupling a gap in r²SCAN+rVV10 is usually too narrow, so it needn't be nearer the real one than the gap without."], "caution": "Some of these results are doubtful; see the notes after them.", "structure": {"cell": {"a": 3.744, "c": 6.097}, "sites": [["Sn", "1a", 0, 0, 0], ["Se", "1b", "1/3", "2/3", 0.2611], ["S", "1c", "2/3", "1/3", 0.7624]], "relaxed_in": "r²SCAN+rVV10", "starting_structure": "a calculated one from the Materials Project"}, "values": {"host_band_gap_eV": 1.62, "stable_charges": null, "transition_levels": [{"charges": "+1/0", "above_valence_band_eV": null, "below_conduction_band_eV": null}, {"charges": "0/-1", "above_valence_band_eV": null, "below_conduction_band_eV": null}]}, "ground_state": {"method": "r²SCAN+rVV10", "program": "our DFT code", "energy_above_hull_meV_per_atom": 14, "magnetic_order": "none"}, "notes_on_the_results": {"notes": ["VASP then ran HSE06 on four of the defect's structures and on the perfect cell, with the atoms held. Those are the states that were stable in r²SCAN or might become so, and the hybrid hasn't tested any other charge. The valence-band top is the perfect cell's highest level, moved by r²SCAN's step from its k-point to the true top, and the gap of 1.6 eV is HSE06's by our DFT code. These values leave out spin–orbit coupling, which narrows the ground state's gap by 0.12 eV.", "As the Fermi level rises through the gap, the defect's charge seems to go from +1 to 0, then −1. (+1/0) isn't settled: at a charge of 0, the study in r²SCAN, with self-interaction taken out, traps its electron, and the hybrid binds it less than that study does, and by under 0.6 eV if at all, on a structure from that study. Whatever that state's energy, the charges +1 and −1 cross 1.57 eV above the valence-band top and 0.06 eV below the conduction-band bottom, so the donor level is at least that deep. (0/−1) isn't settled: at a charge of 0, the study in r²SCAN, with self-interaction taken out, traps its electron, and the hybrid binds it less than that study does, and by under 0.6 eV if at all, on a structure from that study. The charge of −1 may not be stable at all, since the state at a charge of 0 may lie lower.", "Counting from the valence-band top, the study from r²SCAN+rVV10's energies, in the same gap, has (+1/0) at 1.25 eV. That study's energy at a charge of 0 isn't plain r²SCAN's, whose self-interaction tends to spread a carrier. The trapped electron's energy is taken from its orbital, as calculated in the same structure without that carrier. Not all of that study's levels are settled.", "At a charge of +1, it has 2 Sn at 2.26 Å, where S had 3 Sn at 2.60 Å (of which 1 Sn is now 2.92 Å away), and lies 0.6 Å off the site. At a charge of −1, it has 3 Sn at 2.25 to 2.75 Å, where S had 3 Sn at 2.60 Å, and lies 0.8 Å off the site.", "With self-interaction taken out, the study in r²SCAN traps an electron 0.37 eV from the conduction-band bottom, at a charge of 0. Methods can differ by half an eV or more on such a carrier, even on one structure.", "These further numbers aren't settled. A state at a charge of 0 isn't counted, since a carrier is bound less than in r²SCAN with its self-interaction taken out. If it is counted, then by HSE06's own states, at +1, 0 and −1, (+1/0) lies 0.11 eV below the conduction-band bottom, and (0/−1) lies 0.01 eV below the conduction-band bottom.", "No starting structure put a second electron into the first one's distortion, so a state with two may lie lower than any here, which would deepen its level or add one.", "The remaining notes are on the crystal's structure and ground state.", "Another structure of this formula, one from OQMD in space group Pmn2_1, lies 9 meV per atom below the crystal."], "on_the_method": {"known_error": "Twenty donors' levels were 0.13 eV from measured ones on average, but the eight deeper than 0.1 eV were 0.3 off and the worst 1.2."}}, "run_times": {"this_property": ["Our DFT code, r²SCAN single point, 2 runs (3 atoms): 6 s (144 k-points) and 11 s (600 k-points) on 4 vCPUs (AMD EPYC).", "Our DFT code, r²SCAN single point with band energies, 3 runs (3 atoms, 144 k-points): from 6 s (bands at 35 k-points) to 8 s (bands at 127 k-points) on 4 vCPUs (AMD EPYC), summing to 20 s.", "Our DFT code, HSE06 single point with band energies (3 atoms, 243 k-points, bands at 5 k-points): 41 s on 16 vCPUs (Intel Xeon).", "Our DFT code, r²SCAN single point with band energies (3 atoms, 288 k-points, bands at 4 k-points): 4 s on 4 vCPUs (Intel Xeon).", "Our DFT code, r²SCAN DFPT Γ-point phonons, permittivity and Born charges with their ground state (3 atoms, 243 k-points, further k-points of its own for the field's response): 44 s on 4 vCPUs (Intel Xeon).", "pydefect, finite-size charge corrections, 20 runs: 2 to 4 s each on 4 vCPUs, summing to 50 s.", "Its runs, timed or not, include those on the perfect crystal, and the semilocal search for the defect's structures."]}}